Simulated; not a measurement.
{"formula": "Ni4B3", "space_group": "Pnma", "property": "relaxed structure and ground state", "method": {"name": "r²SCAN", "program": "dft", "in_general": "The crystal is relaxed with density functional theory in a plane-wave PAW code, using r²SCAN, a meta-GGA functional, with spin. DFT starts from a learned potential's guess (PET-MAD or PET-OMat) where that lies near the starting structure, and from the starting structure too where the guess goes far. A few collinear magnetic orders are tried wherever a moment survives, and the relaxation keeps the starting symmetry unless such an order lowers it. All this is at 0 K, for perfectly ordered crystals, without zero-point energy, spin–orbit coupling, a Hubbard U or long-range dispersion forces."}, "values": {"volume_Å3_per_atom": 8.21, "density_g_per_cm3": 7.72, "formation_energy_eV_per_atom": -0.283, "cohesive_energy_eV_per_atom": 5.59, "band_gap_eV": 0.0, "magnetic_order": "none"}, "structure": {"cell": {"a": 11.835, "b": 2.981, "c": 6.512}, "sites": [["Ni", "4c", 0.0503, 0.25, 0.251], ["Ni", "4c", 0.1231, 0.25, 0.6694], ["Ni", "4c", 0.2995, 0.25, 0.8817], ["Ni", "4c", 0.3515, 0.25, 0.4927], ["B", "4c", 0.0253, 0.25, 0.9371], ["B", "4c", 0.2426, 0.25, 0.185], ["B", "4c", 0.4604, 0.25, 0.9782]], "relaxed_in": "r²SCAN", "starting_structure": "a measured one from the Crystallography Open Database", "before_relaxation": {"space_group": "Pnma", "cell": {"a": 11.954, "b": 2.982, "c": 6.568}, "sites": [["Ni", "4c", 0.0503, 0.25, 0.249], ["Ni", "4c", 0.1244, 0.25, 0.6675], ["Ni", "4c", 0.2998, 0.25, 0.8788], ["Ni", "4c", 0.3516, 0.25, 0.4912], ["B", "4c", 0.0315, 0.25, 0.9328], ["B", "4c", 0.2435, 0.25, 0.1792], ["B", "4c", 0.4644, 0.25, 0.9815]]}}, "measured": ["Measured at an unlisted temperature: a = 11.954 Å, b = 2.982 Å and c = 6.568 Å (Acta Chemica Scandinavica, 1967; COD 1510943). The relaxed volume is 1.9% smaller. In the measured cell, the relaxed fractional coordinates put every atom within 0.08 Å of its measured place. One B atom's 2 nearest B in the measured crystal lie at a mean of 1.89 Å, and in the relaxed one the same atoms lie at a mean of 1.80 Å. Either the calculation or the measurement may be at fault, since published coordinates are often much less sure than the cell."], "notes_on_the_results": {"notes": ["Relaxed Ni₄B₃: space group Pnma, 28 atoms in the primitive cell, 8.21 Å³ per atom, 7.72 g/cm³", "Neighbours: Ni1 has 7 B at 2.06 to 2.32 Å and 6 Ni (2 at 2.47, 2 at 2.53 and 2 at 2.59 Å). Ni2 has 6 B (1 at 2.09, 1 at 2.15 and 4 at 2.18 Å) and 7 Ni at 2.50 to 2.60 Å. Ni3 has 4 B (1 at 2.01, 2 at 2.03 and 1 at 2.09 Å) and 8 Ni at 2.44 to 2.61 Å. Ni4 has 6 B at 2.11 to 2.38 Å and 7 Ni at 2.44 to 2.61 Å. B1 and B3 have 2 B at 1.78 to 1.80 Å (111 to 113° apart) and 7 Ni at 2.01 to 2.18 Å. B2 has 9 Ni at 2.03 to 2.38 Å.", "Formation energy: −0.283 eV per atom, from ferromagnetic fcc Ni (space group Fm-3m) and α-rhombohedral B (space group R-3m).", "Cohesive energy: 5.59 eV per atom, from free atoms. The elements' own are Ni 4.65, B 6.19. The calculated values leave out spin–orbit coupling, which lowers the cohesive energy of this crystal by 0.05 eV per atom, to 5.54. That estimate has only the changes in the elements' own cohesive energies.", "Magnetism: no moments. No lower state came from starting with parallel or opposed spins.", "Band gap (r²SCAN): none, so it is a metal. The density of states at the Fermi level, averaged over about 0.1 eV, is 0.39 per eV per atom."]}, "run_times": {"this_calculation": ["The learned potential PET-OMat, first guess at the structure, which DFT may not use (28 atoms): 8 s on 4 vCPUs (Intel Xeon).", "r²SCAN single point, 13 runs: from 26 s (28 atoms, 144 k-points, spin-polarised, light settings) to 2.1 min (56 atoms, 80 k-points, spin-polarised, light settings) on 4 vCPUs, summing to 12 min.", "r²SCAN relaxation (28 atoms, 168 k-points, 6 steps): 75 s on 4 vCPUs (Intel Xeon 6975P-C).", "r²SCAN single point with band energies (28 atoms, 198 k-points, bands at 190 k-points): 2.0 min on 4 vCPUs (Intel Xeon 6975P-C).", "Together these used 61 vCPU-minutes."]}}